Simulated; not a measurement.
{"formula": "La8Ga2Al", "space_group": "C2/m", "property": "orbital make-up of the electronic states", "method": {"name": "r²SCAN, with Löwdin's projections of the states", "program": "our DFT code", "known_error": "In our tests on 61 crystals, our DFT code and VASP agreed within 0.05 eV on a centre and 1 point on a share nine times in ten, but another choice of orbitals often changes a share by 10 to 60% of itself, and typically moves a centre by 0.1 eV, or by 0.3 for an early metal's d and 0.7 for a metal's p."}, "notes": ["Our DFT code projects the states on free atoms' orbitals, made orthogonal by Löwdin's method, and our own script averages over energy, so counts and shares are approximate.", "A shell's centre is the mean energy of the middle 80% of its filled states, over all its element's atoms, and its marks are the means around their 10% and 90% points. Its count includes its share of the bonds, so a formally empty shell has one too.", "Energies are from the Fermi level, and states are counted down to −12 eV, or −17 for La 5d, Ga 4s, Ga 4p and Al 3p. A shell may have gaps between its marks, so its centre is a mean and needn't be a level. Weight in a distant band can pull a mark far out, and the centre too.", "Densities of states are of both spins, and are converged to about 5%, except beside narrow peaks and in dips. Those at the Fermi level are averaged over about 0.1 eV, so beside a steep edge they take in its tail.", "The rest of the states lies in shells that aren't named, such as most elements' outer s, or in no orbital, as between the atoms. Most metals' empty p shells aren't projected on, so their neighbours' counts and shares take in part of that weight.", "The d shell of La is wide enough to take in part of the neighbours' states, so its weight in the filled states and at the Fermi level can be too high.", "The f shell of La is empty in the free atom, so its count is mixed in from other states, and its weight in the filled states and at the Fermi level depends much on the projection."], "values": {"filled_shells": {"La 5d": {"electrons_per_atom": 2.3, "centre_eV": -1.09, "lower_mark_eV": -3.7, "upper_mark_eV": -0.2}, "La 4f": {"electrons_per_atom": 0.1, "centre_eV": -0.76, "lower_mark_eV": -2.4, "upper_mark_eV": -0.1}, "Ga 4s": {"electrons_per_atom": 1.2, "centre_eV": -5.78, "lower_mark_eV": -6.0, "upper_mark_eV": -5.2}, "Ga 4p": {"electrons_per_atom": 2.1, "centre_eV": -1.3, "lower_mark_eV": -2.1, "upper_mark_eV": -0.5}, "Al 3p": {"electrons_per_atom": 2.1, "centre_eV": -1.3, "lower_mark_eV": -2.1, "upper_mark_eV": -0.5}}, "states_at_the_fermi_level_per_eV_per_atom": 0.79, "mean_states_per_eV_per_atom_in_ranges_from_the_fermi_level": {"−1.5 to 0 eV": 1.15, "−0.3 to 0 eV": 0.94, "0 to 0.3 eV": 0.93, "0 to 1.5 eV": 1.32}, "shares_at_the_fermi_level_percent": {"La 5d": 73, "La 4f": 9, "Ga 4p": 6, "Al 3p": 3, "the rest": 9}, "states_at_the_fermi_level_per_eV_per_atom_of_its_element": {"La 5d": 0.8, "La 4f": 0.094, "Ga 4s": 0.016, "Ga 4p": 0.24, "Al 3p": 0.27}}, "structure": {"cell": {"a": 8.919, "b": 14.661, "c": 5.847, "beta": 114.13}, "sites": [["La", "4g", 0, 0.23, 0], ["La", "4i", 0.4033, 0, 0.1981], ["La", "8j", 0.1924, 0.1121, 0.5595], ["Ga", "4h", 0, 0.3052, 0.5], ["Al", "2a", 0, 0, 0]], "relaxed_in": "r²SCAN", "starting_structure": "a calculated one from the Alexandria database"}, "ground_state": {"method": "r²SCAN", "program": "our DFT code", "energy_above_hull_meV_per_atom": 87, "magnetic_order": "none"}, "notes_on_the_results": {"notes": ["Within 1.5 eV of the Fermi level the density of states, per eV and atom and averaged over about 0.1 eV, is highest (1.98) at the upper end of that range. Within 1.5 eV of the Fermi level it is lowest (0.79) at the Fermi level."]}, "run_times": {"this_property": ["Our DFT code, r²SCAN single point with density of states (11 atoms, 7×7×7 k-mesh, 13×13×13 k-mesh for the density of states): 3.1 min on 16 vCPUs (Intel Xeon)."]}}